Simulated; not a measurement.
{"formula": "Sr2RhSn2", "space_group": "C2/m", "property": "electric field gradients and quadrupole couplings", "method": {"name": "r²SCAN", "program": "dft", "known_error": "In our tests on 74 crystals, 83 quadrupole couplings of various elements lay typically 10% from the measured ones, and within 25% four times in five, though small ones can be far off."}, "notes": ["The gradients are for atoms at rest. Vzz is the tensor's principal value of largest size. A coupling is the size of eQVzz/h, for the isotope's tabulated quadrupole moment Q (Stone, IAEA, INDC(NDS)-0833, 2021). A site's number counts its element's sites in the structure's order.", "Spin–orbit coupling is left out, which can move the gradients at and beside Sn. In our tests it moved some heavy elements' by next to nothing, and Bi's in Bi₂Se₃ by over half."], "caution": "Some of these results are doubtful; see the notes after them.", "values": {"sites": {"Sr1": {"Vzz_1e21_V_per_m2": -3.17, "asymmetry": 0.35, "Vzz_axis": "towards a neighbouring Rh", "isotope": "87Sr", "quadrupole_coupling_size_MHz": 23.4, "highest_NQR_line_MHz": 3.86}, "Sr2": {"Vzz_1e21_V_per_m2": -1.67, "asymmetry": 0.01, "Vzz_axis": "at 74° to its shortest bond (to Sn)", "isotope": "87Sr", "quadrupole_coupling_size_MHz": 12.3, "highest_NQR_line_MHz": 2.06}, "Rh": {"Vzz_1e21_V_per_m2": 5.63, "asymmetry": 0.18}, "Sn1": {"Vzz_1e21_V_per_m2": -13.8, "asymmetry": 0.71}, "Sn2": {"Vzz_1e21_V_per_m2": 14.5, "asymmetry": 0.04}}}, "structure": {"cell": {"a": 11.698, "b": 4.762, "c": 11.553, "beta": 116.82}, "sites": [["Sr", "4i", 0.0087, 0, 0.1669], ["Sr", "4i", 0.1864, 0, 0.6096], ["Rh", "4i", 0.2833, 0, 0.1551], ["Sn", "4i", 0.3172, 0, 0.9375], ["Sn", "4i", 0.4908, 0, 0.6255]], "relaxed_in": "r²SCAN", "starting_structure": "a calculated one from the Alexandria database"}, "ground_state": {"method": "r²SCAN", "program": "dft", "energy_above_hull_meV_per_atom": 37, "magnetic_order": "none"}, "notes_on_the_results": {"notes": ["At Rh, Sn1 and Sn2, a coarser mesh of k-points may change the gradient by up to a quarter, or by 0.04 × 10²¹ V/m² where it is small."]}, "run_times": {"this_property": ["r²SCAN single point with electric field gradients, 2 runs (10 atoms): 24 s (800 k-points) and 41 s (1,512 k-points) on 16 vCPUs (AMD EPYC)."]}}